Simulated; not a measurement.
{"formula": "Sb2S3", "space_group": "C2/m", "property": "point defect", "of": {"defect": "S vacancy", "site": ["S", "4i", 0.4301, 0, 0.1468]}, "method": {"name": "HSE06 supercell at one k-point, with the atoms held where r²SCAN+rVV10 left them after a search in PBEsol, and corrected for its size", "program": "VASP 6.6.1, with our DFT code for the band gap and the permittivities, and pydefect 0.10.1 for the correction", "known_error": "Seven anion vacancies' levels were 0.5 eV from measured ones on average."}, "notes": ["Charges from +2 to −4 were calculated, in a supercell of 50 atoms whose images lie 9.5 Å apart. There, at one mean-value k-point, away from Γ, VASP relaxed 24 defect structures with PBEsol, and then, with r²SCAN+rVV10, the best at each charge that the defect held. A relaxation stops, often at its first step in the second functional, once it is predicted to gain under 4 meV more in the first or 8 meV in the second, and that gain is counted. One that runs out of steps may have up to 50 meV left. The size correction (after Kumagai and Oba) uses a static permittivity of 7 to 92 by axis. Of three sites it is on the one that is lowest at a charge of +2, by 0.72 and 0.89 eV in PBEsol. Its other charges were started only there, and on another site its levels may differ.", "The remaining notes are on the crystal's structure and ground state.", "The gap in r²SCAN+rVV10 is typically 20 to 30% too narrow, by our tests."], "caution": "Some of these results are doubtful; see the notes after them.", "values": {"host_band_gap_eV": 1.76, "stable_charges": [2, -2], "further_charges_may_be_stable": true, "transition_levels": [{"charges": "+2/-2", "above_valence_band_eV": 1.29, "below_conduction_band_eV": 0.47}]}, "structure": {"cell": {"a": 14.374, "b": 3.793, "c": 9.482, "beta": 97.82}, "sites": [["Sb", "4i", 0.0068, 0, 0.2928], ["Sb", "4i", 0.2461, 0, 0.6832], ["S", "4i", 0.1509, 0, 0.1715], ["S", "4i", 0.3533, 0, 0.5034], ["S", "4i", 0.4301, 0, 0.1468]], "relaxed_in": "r²SCAN+rVV10", "starting_structure": "a guess, made by putting other elements into another crystal's structure, and relaxing or resizing it with learned potentials"}, "ground_state": {"method": "r²SCAN+rVV10", "program": "our DFT code", "energy_above_hull_meV_per_atom": 41, "magnetic_order": "none"}, "notes_on_the_results": {"notes": ["VASP then ran HSE06 on seven of the defect's structures and on the perfect cell, with the atoms held. Those are the states that were stable in r²SCAN or might become so, and the hybrid hasn't tested any other charge. The valence-band top is the perfect cell's highest level, moved by r²SCAN's step from its k-point to the true top, and the gap of 1.8 eV is HSE06's by our DFT code. These values leave out spin–orbit coupling, which narrows the ground state's gap by 0.04 eV.", "The study in r²SCAN has these doubts. A charge more negative than −2 would be unusual for this defect, and isn't counted. With the Fermi level at the conduction-band bottom, Sb on S's site and a distant vacancy of Sb together cost 0.7 eV less, so there this vacancy may turn into such a pair. Whether a charge more negative than −2 is stable isn't known, since that turns on an energy that this method can't give. The hybrid ran only on its structures, so a level beside a charge of −4 isn't settled here either.", "As the Fermi level rises through the gap, the defect's charge seems to go from +2 to −2, then −4. (+2/−2) lies 1.29 eV above the valence-band top and 0.47 eV below the conduction-band bottom. It takes more than one electron at once (negative U), and there the charge +1 lies 0.03 eV higher, 0 lies 0.11 eV higher and −1 lies 0.17 eV higher. (−2/−4) isn't settled, and came out 1.38 eV above the valence-band top and 0.39 eV below the conduction-band bottom. It takes more than one electron at once (negative U), and there the charge −3 lies 0.11 eV higher.", "Counting from the valence-band top, the study from r²SCAN+rVV10's energies, in the same gap, has (+2/+1) at 1.16 eV; (+1/0) at 1.17 eV; (0/−2) at 1.23 eV; (−2/−4) at 1.34 eV. Not all of that study's levels are settled.", "At a charge of +2, its 2 nearest Sb (at first 2.51 Å away) move about 0.4 Å outwards. At a charge of −2, one Sb atom nearby moves 3.2 Å, into the empty site, and then has 1 S at 2.51 Å and 1 Sb at 2.85 Å. At a charge of −4, one Sb atom nearby moves 3.1 Å, into the empty site, and then has 3 Sb at 2.86 to 3.13 Å and 2 S at 3.34 to 3.43 Å.", "At a charge of −4 the defect has more electrons than its kind usually holds. The extra electrons may be trapped on the host's atoms beside it, and no run shows whether they would be lower if trapped far away.", "At a charge of −4 it has in effect become Sb on S's site beside a vacancy of Sb. No barrier to that change was calculated, so a plain vacancy may persist, with other levels. Only the nearest neighbours are listed, so longer bonds may be left out.", "The remaining notes are on the crystal's structure and ground state.", "Started from a learned potential's guess instead, DFT relaxes the crystal into another form, with space group C2/m and 24.91 Å³ per atom, which is 13 meV per atom lower.", "The crystal lies 41 meV per atom above another structure of this formula, one from the Materials Project in space group Pnma."]}, "run_times": {"this_property": ["Our DFT code, r²SCAN single point, 2 runs (10 atoms): 8 s (40 k-points) and 14 s (144 k-points) on 4 vCPUs (AMD EPYC).", "Our DFT code, r²SCAN single point with band energies (10 atoms, 40 k-points, bands at 98 k-points): 8 s on 16 vCPUs (AMD EPYC).", "Our DFT code, r²SCAN single point with band energies, 4 runs (10 atoms): from 8 s (40 k-points, bands at 10 k-points) to 21 s (80 k-points, bands at 4 k-points) on 4 vCPUs (AMD EPYC), summing to 55 s.", "Our DFT code, HSE06 single point with band energies (10 atoms, 60 k-points, bands at 6 k-points): 2.8 min on 16 vCPUs (AMD EPYC).", "Our DFT code, r²SCAN DFPT Γ-point phonons, permittivity and Born charges with their ground state (10 atoms, 108 k-points, further k-points of its own for the field's response): 50 s on 16 vCPUs (AMD EPYC).", "Our DFT code, r²SCAN DFPT Γ-point phonons with their ground state (10 atoms, 432 k-points): 79 s on 16 vCPUs (AMD EPYC).", "pydefect, finite-size charge corrections, 32 runs: 2 to 4 s each on 4 vCPUs, summing to 90 s.", "Its runs, timed or not, include those on the perfect crystal, and the semilocal search for the defect's structures."]}}